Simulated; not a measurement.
{"title": "Diffusion of Ni through RuTi, by Ti vacancies", "series": ["Guests in RuTi, on the Ti site", "Ni in intermetallic compounds, on a host atom's site"], "method": "Plane-wave PAW DFT in our DFT code, in a neutral periodic cell of the ideal crystal, of fixed size, at 0 K, with no zero-point energy or spin–orbit coupling. The learned potential PET-OMat-S 1.0 proposed starting structures, and gives none of the values. r²SCAN relaxed them with quicker settings: a 2×2×2 k-mesh, a smearing of 0.2 eV, coarser grids, larger cores for a host's late metals, and plane waves that fade out around 390 eV. r²SCAN's energies are single points at those structures, on a 5×5×5 mesh (interpolated from a coarser one) with that cutoff at 510 eV and a search for lower electronic and magnetic states, and are extrapolated from a smearing of 0.1 eV to none. PBEsol, RPBE and optB86b-vdW gave single points on the coarse mesh, with spin only where r²SCAN has moments and with those structures stretched to each one's own lattice, and take r²SCAN's correction for the mesh.", "search": "The potential found 14 forms and tried 55 paths between them. r²SCAN then made 13 relaxations, screened the saddles that could matter by single points, and made 4 climbing-image elastic bands, from bent starts. No saddle's vibrations were calculated. The search allows one vacancy, within 5.6 Å of the guest, and at most one host atom on a wrong site, so it leaves out clusters of vacancies. This is diffusion through the perfect lattice, while in a real film grain boundaries are often much faster.", "definitions": "The migration barrier is the highest saddle of the lowest path found on which the guest can travel without end, over the defect's lowest form. The pair has to travel as a whole, so the vacancy must also get round the guest, or leave it and come back. A binding energy is positive where the two attract. The activation energies are the highest saddle over the lone guest on its site, with and without the cost of making the vacancy, and hold at low temperature while few guests are paired. But where a vacancy costs less than the binding energy, most guests on these sites are paired in equilibrium, so the one with equilibrium vacancies counts from the pair, and equals the migration barrier. Clusters aren't allowed for. A guest that prefers another sort of site has to pay that difference too. A removed host atom goes to a reservoir at either of two limits. Each is where the host meets that pure element (hexagonal close-packed Ru; hexagonal close-packed Ti) or, if that comes first, where the other element's vacancies cost nothing. Each method has its own limits, which are named as in r²SCAN. These are outer bounds, which ignore antisites, the host's other compounds and any that the guest would form. A relaxation volume is by how much the defect would swell a free crystal, and directions are on the conventional cell's three axes.", "known_errors": "Against measurements, the main method's activation energies with equilibrium vacancies, taken at a pure element's chemical potential or midway between the two and not at these records' narrower limits, were 51% off on average (2.25 eV, and at worst 101% too high, for Mo in MoSi₂) for 10 cases in TiC, ZrC, NbC, NiAl, MoSi₂, TiSi₂, CoSi₂ and TiN, and 9 were too high. That misses our mark for the values. The other functionals erred alike. The cell's size and the search's limits explain a part. The rest, which wasn't tested, is probably that real samples are off stoichiometry, and diffuse by clusters of defects or along boundaries. So diffusion in a real film may be many decades faster. The barrier wasn't checked apart from the other terms. In tests, a final mesh 1.6 times as dense moved 9 barriers by 0.01 eV on average (0.4% of their size, and 0.03 eV at most), and 21 vacancies' formation energies by 0.03 eV on average (1.4% of their size, and 0.13 eV at most). Cells of twice the size moved 14 barriers by 0.09 eV on average (3.0% of their size, and 0.39 eV at most), and 12 vacancies' formation energies by 0.07 eV on average (2.3% of their size, and 0.29 eV at most). VASP in our DFT code's place moved 7 barriers by 0.01 eV on average (0.3% of their size, and 0.02 eV at most), and 4 vacancies' formation energies by 0.01 eV on average (0.3% of their size, and 0.02 eV at most). The search can miss a lower path or form. Of 53 routes that a test searched again, twice as hard and with other potentials, 4 ended with a saddle or a resting form over 0.1 eV lower, and 2 with one that much higher, by up to 23% of the barrier. Binding energies are less sure in proportion. The denser mesh moved 7 of them by 0.03 eV on average (9% of their size, and 0.06 eV at most), and the larger cells moved 10 by 0.04 eV (10%, and 0.14 eV at most).", "doubts": ["Some of these results are doubtful; see the notes after them."], "host": {"name": "RuTi", "structure": "CsCl type", "space_group": "Pm-3m (221)", "r²SCAN lattice constants, Å": [3.066, 3.066, 3.066], "r²SCAN bulk modulus, GPa": 229, "supercell": "108 sites, at least 13.01 Å from their images", "formation energy, eV per atom": {"r²SCAN": -0.85, "PBEsol": -0.75, "RPBE": -0.74, "optB86b-vdW": -0.76}, "r²SCAN mean Bader charges, e": {"Ru": -1.45, "Ti": 1.45}, "r²SCAN chemical potentials, in eV from the pure elements'": {"Ru-rich": {"Ru": 0.0, "Ti": -1.7}, "Ti-rich": {"Ru": -1.7, "Ti": 0.0}}}, "values": {"migration barrier, eV": {"r²SCAN": 2.67, "PBEsol": 2.65, "RPBE": 2.44, "optB86b-vdW": 2.58}, "vacancy's formation energy, eV": {"against pure Ti": {"r²SCAN": 3.86, "PBEsol": 3.66, "RPBE": 3.38, "optB86b-vdW": 3.44}, "Ru-rich": {"r²SCAN": 2.16, "PBEsol": 2.15, "RPBE": 1.9, "optB86b-vdW": 1.91}, "Ti-rich": {"r²SCAN": 3.86, "PBEsol": 3.66, "RPBE": 3.38, "optB86b-vdW": 3.44}}, "activation energy with equilibrium vacancies, eV": {"Ru-rich": {"r²SCAN": 5.0, "PBEsol": 5.06, "RPBE": 4.51, "optB86b-vdW": 4.76}, "Ti-rich": {"r²SCAN": 6.7, "PBEsol": 6.57, "RPBE": 5.99, "optB86b-vdW": 6.29}}, "binding energy of the lowest pair, eV": {"r²SCAN": -0.17, "PBEsol": -0.25, "RPBE": -0.18, "optB86b-vdW": -0.27}, "activation energy at a fixed concentration of vacancies, eV": {"r²SCAN": 2.84, "PBEsol": 2.91, "RPBE": 2.61, "optB86b-vdW": 2.85}, "r²SCAN binding energy of a pair 5.31 Å apart, eV": -0.17, "the path's highest hop that moves the guest": {"in which": "the guest moves 3.04 Å", "its top over the lowest pair, eV": {"r²SCAN": 2.16, "PBEsol": 2.3, "RPBE": 2.03, "optB86b-vdW": 2.17}}, "directions": "That barrier is for travel in all three dimensions.", "agreement": "r²SCAN, PBEsol, RPBE and optB86b-vdW put the migration barrier from 2.44 to 2.67 eV, a spread of 9% of r²SCAN's value."}, "rates": {"about": "Each is log₁₀ of a rate in s⁻¹, as ν exp(−E/kT) with that functional's energy. ν is 5.7 THz, the frequency in a sine-shaped well of the limiting hop's r²SCAN height, length and mass. That leaves out the entropy and the number of equivalent hops, which can add two or more decades, and an error of 0.1 eV is 0.75 decades at 400 °C.", "one pair's passages over the highest saddle": {"100 °C": {"r²SCAN": -23.3, "PBEsol": -23.1, "RPBE": -20.2, "optB86b-vdW": -22.1}, "400 °C": {"r²SCAN": -7.2, "PBEsol": -7.1, "RPBE": -5.5, "optB86b-vdW": -6.6}, "800 °C": {"r²SCAN": 0.2, "PBEsol": 0.3, "RPBE": 1.3, "optB86b-vdW": 0.6}}}, "the lowest form, in r²SCAN": {"form": "The guest is on a site of Ti, 0.03 Å from its centre. Empty site: Ti (5.3 Å from the guest).", "guest's nearest atoms' distances, Å": {"Ru": [2.64, 2.68, 2.68, 2.69, 2.69, 2.69, 2.69, 2.7], "Ti": [2.95, 2.96, 2.96, 2.99, 2.99, 3.0]}, "guest's Bader charge, e": -0.02, "guest's Bader volume, Å³": 12.0, "guest's moment, μB": 1.14, "relaxation volume, Å³": -9.9, "atoms around the guest (x y z from it, Å)": "Ru 1.53 -1.53 1.52; Ru 1.54 1.56 1.53; Ru -1.56 -1.54 1.53; Ru 1.54 -1.54 -1.57; Ru -1.56 1.57 1.53; Ru 1.53 1.57 -1.56; Ru -1.57 -1.54 -1.56; Ru -1.56 1.56 -1.56; Ti -0.01 0.01 2.95; Ti 2.96 0.00 -0.01; Ti 0.00 -2.96 -0.01; Ti -2.99 0.02 -0.02; Ti -0.01 0.01 -2.99; Ti -0.02 3.00 -0.02"}, "the highest saddle, in r²SCAN": {"on a hop in which": "an atom of Ti moves 2.87 Å", "that atom's nearest atoms' distances, Å": {"Ru": [2.34, 2.34, 2.38, 2.38]}, "guest's nearest atoms' distances, Å": {"Ru": [2.66, 2.66, 2.66, 2.66, 2.69, 2.69, 2.7, 2.7], "Ti": [2.96, 2.96, 3.0, 3.02, 3.03, 3.37]}, "guest's Bader charge, e": -0.02, "guest's Bader volume, Å³": 12.3, "guest's moment, μB": 1.1, "relaxation volume, Å³": -4.4, "atoms around the guest (x y z from it, Å)": "Ru 1.70 -1.39 1.50; Ru -1.70 -1.40 1.50; Ru -1.55 -1.53 -1.54; Ru 1.55 -1.53 -1.54; Ru 1.55 1.58 1.53; Ru -1.55 1.58 1.53; Ru -1.54 1.57 -1.56; Ru 1.54 1.57 -1.56; Ti 0.00 -0.06 2.96; Ti 0.00 -0.01 -2.96; Ti 0.00 3.00 -0.02; Ti -3.02 0.04 -0.04; Ti 3.02 0.04 -0.05; Ti 0.00 -3.01 1.50"}, "path": {"about": "Energies here are r²SCAN's with the quicker settings, over form A, which is the lowest with the final ones. These hops can be repeated without end, and each round advances the guest by 2.17 Å along [1 0 -1] on average.", "forms": {"A": {"energy, eV": 0.0, "form": "The guest is on a site of Ti, 0.03 Å from its centre. Empty site: Ti (5.3 Å from the guest)."}, "B": {"energy, eV": 0.0, "form": "The guest is on a site of Ti, 0.02 Å from its centre. Empty site: Ti (4.3 Å from the guest)."}, "C": {"energy, eV": 0.09, "form": "The guest is on a site of Ti, 0.01 Å from its centre. Empty site: Ti (3.1 Å from the guest)."}}, "hops": [{"from": "A", "to": "B", "in which": "an atom of Ti moves 2.86 Å", "top, eV": 2.51}, {"from": "B", "to": "C", "in which": "an atom of Ti moves 2.87 Å", "top, eV": 2.63}, {"from": "C", "to": "C", "in which": "the guest moves 3.04 Å", "top, eV": 2.16}, {"from": "C", "to": "B", "in which": "an atom of Ti moves 2.87 Å", "top, eV": 2.63}, {"from": "B", "to": "A", "in which": "an atom of Ti moves 2.86 Å", "top, eV": 2.51}]}, "notes_on_the_results": {"doubts": ["A host atom's hop limits the path, and atoms can take wrong sites well under its top. Cycles with two host atoms on wrong sites weren't tried, so the barrier is an upper bound."]}, "run_times": ["r²SCAN relaxation of the perfect supercell, in our DFT code (108 atoms): 68 s on 16 vCPUs (AMD EPYC).", "r²SCAN single points at the full cutoff, on the fine mesh with a search for lower electronic states, and on the coarse mesh, in our DFT code, 3 runs (107 to 108 atoms): 688 to 2,355 s each on 32 vCPUs (AMD EPYC, Intel Xeon).", "single points in PBEsol, RPBE, optB86b-vdW, in our DFT code, 4 runs (107 to 108 atoms): 341 to 13,073 s each on 8 vCPUs (AMD EPYC, AMD EPYC 9755, Intel Xeon).", "relaxations of a reference crystal or molecule in each functional, in our DFT code, 8 runs (1 to 2 atoms): 7 to 21 s each on 8 vCPUs (AMD EPYC).", "a search for forms and paths with the learned potential PET-OMat-S 1.0, which only proposes structures (107 atoms): 316 s on 8 vCPUs (Intel Xeon).", "a stretch of the search for the lowest path, which is many r²SCAN relaxations and elastic bands, in our DFT code, 5 runs (107 atoms): 3 to 4,800 s each on 16 vCPUs (AMD EPYC, Intel Xeon).", "r²SCAN single points at the full cutoff, on the fine mesh with a search for lower electronic states, and on the coarse mesh, in our DFT code, 5 runs (107 to 108 atoms): 1,648 to 9,261 s each on 16 vCPUs (AMD EPYC, Intel Xeon).", "a search for single sites' forms with the learned potential PET-OMat-S 1.0, which only proposes structures, 2 runs (107 to 108 atoms): 38 to 243 s each on 4 vCPUs (AMD EPYC, Intel Xeon).", "r²SCAN relaxations of one site, in our DFT code, 2 runs (107 to 108 atoms): 157 to 533 s each on 8 vCPUs (AMD EPYC)."]}